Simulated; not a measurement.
{"formula": "WNiPt3", "space_group": "C2/c", "property": "relaxed structure and formation energy", "method": {"name": "r²SCAN", "program": "our DFT code", "known_error": "On alloys and other crystals with few anions or none in our tests, it missed measured formation enthalpies by 0.05 eV per atom and volumes by 1.5% on average. Its competing phases and elements may have used any of our builds. Put on one zero, their energies agreed within 0.13 meV per atom in nine of ten, but about one magnetic run in fifty ended in another state."}, "notes": ["A learned potential took the relaxation's first steps, and DFT finished it. No distortion of lower symmetry was looked for, except any that an order of spins or orbitals brings, so the crystal may be unstable against one.", "The values with spin–orbit coupling rest on a further run, with no atom moved. All the others leave it out. In our tests on six compounds, our DFT code and VASP differed by 0.01 eV per atom on average in the coupling's effect on the formation energy.", "The hull is built from a list of measured and predicted phases of these elements, in the same method. Most of those were relaxed by a learned potential and then loosely by DFT, which in a few left the potential's cell as it was.", "In our tests the cohesive energies of 22 transition metals missed by 0.4 eV per atom on average, and a compound carries its elements' errors in proportion.", "The states at the Fermi level are averaged over about 0.1 eV.", "A label such as Pt1 counts that element's sites, in the structure's order.", "The formation energy is relative to bcc W, ferromagnetic fcc Ni and fcc Pt.", "Our list of phases has no other structure of this formula, so none was compared."], "structure": {"cell": {"a": 4.704, "b": 13.81, "c": 4.689, "beta": 109.26}, "sites": [["W", "4e", 0, 0.1489, 0.25], ["Ni", "4e", 0, 0.3464, 0.25], ["Pt", "4e", 0, 0.5563, 0.25], ["Pt", "4e", 0, 0.7509, 0.25], ["Pt", "4e", 0, 0.9467, 0.25]], "relaxed_in": "r²SCAN", "before_relaxation": {"source": "a calculated one from the Alexandria database", "space_group": "C2/c", "cell": {"a": 4.748, "b": 13.916, "c": 4.736, "beta": 109.32}, "sites": [["W", "4e", 0, 0.149, 0.25], ["Ni", "4e", 0, 0.3467, 0.25], ["Pt", "4e", 0, 0.5562, 0.25], ["Pt", "4e", 0, 0.751, 0.25], ["Pt", "4e", 0, 0.9467, 0.25]]}}, "values": {"formation_energy_eV_per_atom": -0.235, "energy_above_hull_meV_per_atom": 30, "cohesive_energy_eV_per_atom": 6.17, "band_gap_eV": 0.0, "states_at_fermi_level_per_eV_per_atom": 0.78, "unenhanced_sommerfeld_coefficient_mJ_per_K2_per_mol_of_atoms": 1.83, "density_g_per_cm3": 19.12, "volume_Å3_per_atom": 14.37, "magnetic_order": "none", "formation_energy_with_spin_orbit_eV_per_atom": -0.22, "band_gap_with_spin_orbit_eV": 0.0, "states_at_fermi_level_with_spin_orbit_per_eV_per_atom": 0.79, "dimensions_of_bonding": 3, "is_polar": false, "nearest_neighbours_Å": {"W–Pt": 2.68, "Pt–Pt": 2.69, "Ni–Pt": 2.7}, "neighbours": {"W": "9 Pt at 2.68 to 2.79 Å and 3 Ni (2 at 2.72 and 1 at 2.73 Å) [cuboctahedron]", "Ni": "9 Pt (6 at 2.70, 2 at 2.73 and 1 at 2.90 Å) and 3 W (2 at 2.72 and 1 at 2.73 Å) [cuboctahedron]", "Pt1": "2 W at 2.68 Å, 7 Pt at 2.69 to 2.81 Å and 3 Ni (2 at 2.70 and 1 at 2.90 Å) [cuboctahedron]", "Pt2": "4 Pt (1 at 2.69, 1 at 2.70 and 2 at 2.72 Å), 4 Ni at 2.70 Å and 4 W (2 at 2.72 and 2 at 2.74 Å) [cuboctahedron]", "Pt3": "3 W (2 at 2.69 and 1 at 2.79 Å), 7 Pt at 2.70 to 2.80 Å and 2 Ni at 2.73 Å [cuboctahedron]"}, "shortest_distances_of_other_pairs_Å": {"Ni–Ni": 3.8, "W–W": 3.9}, "lowest_mixture_of_other_formulas": [{"formula": "WNi5Pt6", "space_group": "Immm", "share_of_atoms": 0.48, "formation_energy_eV_per_atom": -0.189, "structure_is_from": "Alexandria"}, {"formula": "WPt2", "space_group": "Immm", "share_of_atoms": 0.42, "formation_energy_eV_per_atom": -0.348, "structure_is_from": "the Materials Project"}, {"formula": "WPt4", "space_group": "I4/m", "share_of_atoms": 0.1, "formation_energy_eV_per_atom": -0.276, "structure_is_by_analogy": true}], "energy_above_that_mixture_meV_per_atom": 30}, "notes_on_the_results": {"notes": ["No lower state came from starting with parallel or opposed spins."]}, "run_times": {"relaxation_and_ground_state": ["The learned potential PET-OMat, first guess at the structure, which DFT may not use (10 atoms): 10 s on 4 vCPUs (AMD EPYC).", "Our DFT code, r²SCAN single point, 2 runs (10 atoms): 15 s (240 k-points, light settings) and 22 s (60 k-points, spin-polarised) on 4 vCPUs (AMD EPYC).", "Our DFT code, r²SCAN single point, 18 runs: from 11 s (10 atoms, 240 k-points, spin-polarised, light settings) to 47 s (20 atoms, 120 k-points, spin-polarised, light settings) on 16 vCPUs (AMD EPYC), summing to 6.0 min.", "Our DFT code, r²SCAN relaxation (10 atoms, 280 k-points, 5 steps): 12 s on 16 vCPUs (AMD EPYC).", "Our DFT code, r²SCAN single point with band energies (10 atoms, 336 k-points, bands at 474 k-points): 16 s on 16 vCPUs (AMD EPYC).", "Our DFT code, r²SCAN single point with density of states (10 atoms, 160 k-points, 1,280-point k-mesh for the density of states): 11 s on 16 vCPUs (AMD EPYC).", "Our DFT code, r²SCAN+SOC single point with density of states (10 atoms, 160 k-points, 1,280-point k-mesh for the density of states): 56 s on 16 vCPUs (AMD EPYC).", "Together these used 2.1 vCPU-hours."]}}